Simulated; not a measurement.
{"formula": "AgMnOTe", "space_group": "P4/nmm", "property": "magnetocrystalline anisotropy and orbital moments", "method": {"name": "r²SCAN with spin–orbit coupling, in the projected form, by second variation, summed by tetrahedra, without the spins' canting", "program": "dft", "known_error": "On 20 ferromagnetic metals in our tests, given their measured structures and orders, it had the measured easy direction for 16 and the anisotropy constant within a factor of two for 10, but another order can reverse its sign. r²SCAN has no unique form for spins that can tilt. On 60 random magnets with small cells, in the DFT code but with smearing, older PAW data and coarser k-meshes, the spin–orbit part in its multicollinear form, which we trust less, differed from the projected form's by a median of 21%, and had the other sign for 6."}, "notes": ["In the calculated order, spins are opposed in all of the Mn–Mn pairs at 2.94 Å and in none at 3.96 Å. The real crystal's pattern can be another.", "The anisotropy is for 0 K, and includes the dipolar energy. We haven't tested the orbital moments against measurements.", "The remaining notes are on the crystal's structure and ground state.", "r²SCAN can give a metal moments that are too large, or that the real one lacks, and can choose the wrong order."], "values": {"anisotropy_constant_MJ_per_m3": 0.25, "anisotropy_energy_meV_per_magnetic_atom": 0.12, "easy_axis": "c", "direction_is_clear_of_the_k_point_error": true, "orbital_moments_μB": {"spins along c": {"Mn": -0.012, "Te": -0.001}, "spins along [110]": {"Mn": 0.008, "Te": -0.007}}}, "structure": {"origin_choice": 2, "cell": {"a": 3.959, "c": 10.152}, "sites": [["Ag", "2c", 0.25, 0.25, 0.3677], ["Mn", "2c", 0.25, 0.25, 0.9566], ["O", "2a", 0.75, 0.25, 0], ["Te", "2c", 0.25, 0.25, 0.6764]], "relaxed_in": "r²SCAN", "starting_structure": "a calculated one from the Open Quantum Materials Database"}, "ground_state": {"method": "r²SCAN", "program": "dft", "energy_above_hull_meV_per_atom": 81, "magnetic_order": "antiferromagnetic"}, "notes_on_the_results": {"notes": ["Spin–orbit coupling is added to the collinear state by second variation. In r²SCAN the spin moments within atomic spheres are Mn ±3.74 μB.", "The easiest direction is c. Spins along [110] cost 0.123 meV per magnetic atom more, and along [1 −1 0], the hardest, 0.123. The barrier between the first two is K = 0.249 MJ/m³, to within about 0.075 from the k-points and how they are summed.", "In meV per magnetic atom, the energy along [110] less that along c is made of +0.085 from spin–orbit coupling in second variation with smearing, +0.011 from removing the smearing and +0.028 from the dipolar fields between the atoms (without a sample's shape). Half the change in each element's spin–orbit energy is Ag +0.007, Mn +0.120, O −0.001, Te −0.055. That splits what two elements cause together equally between them, and would add up to the first part if second order were exact.", "Orbital moments are means over a site's atoms, projected on orthogonalised (Löwdin) atomic orbitals, in second variation, and positive where parallel to the atom's spin.", "The dipolar part is summed over the spin density of the run without spin–orbit coupling. It leaves out each atom's field on itself, taking an atom to be all the points that lie nearest to it. With touching spheres as the atoms, it would be +0.053 meV per magnetic atom, in place of +0.028.", "In its projected form, r²SCAN sees the spin density only along the direction that is being tested, so a tilt of the spins away from that direction has no exchange field. Symmetry lets the spins cant when they lie along some of these directions. The projected form leaves out the energy of that canting, which can exceed the whole anisotropy, and reverse its sign.", "The finest k-mesh has 7,776 points. The directions' energies are summed on it by tetrahedra, which have no smearing but converge more slowly with the k-mesh. The density, the spin and orbital moments and the elements' shares have a Gaussian smearing of 0.1 eV. The PAW data and the cutoff, of 594 eV, are the defaults of the DFT code.", "The remaining notes are on the crystal's structure and ground state.", "The crystal's relaxation began in space group Aem2 with 8 atoms in the primitive cell, and ended within 0.03 Å of the higher symmetry of space group P4/nmm."]}, "run_times": {"this_property": ["r²SCAN single point (8 atoms, 288 k-points, spin-polarised): 36 s on 8 vCPUs (Intel Xeon).", "NumPy and SciPy, dipolar sum over the spin density: 2 s on 8 vCPUs (Intel Xeon).", "r²SCAN single point with force-theorem magnetic anisotropy, continued from the converged state, 2 runs (8 atoms, 288 k-points, spin-polarised): 14 min (2,304-point k-mesh for the non-self-consistent bands) and 21 min (7,776-point k-mesh for the non-self-consistent bands) on 8 vCPUs (Intel Xeon).", "Together these used 4.6 vCPU-hours."]}}